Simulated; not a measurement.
{"formula": "Ti4V3", "space_group": "P2_1/m", "property": "electric field gradients and quadrupole couplings", "method": {"name": "r²SCAN", "program": "dft", "known_error": "In our tests on 74 crystals, none a known magnet or with a U, 83 quadrupole couplings lay typically 10% from the measured ones, but small ones can be far off, and in four salts with nearly degenerate d orbitals Fe's Mössbauer splittings were mostly 1.6 to 3 times too large."}, "notes": ["The gradients are for atoms at rest. Vzz is the tensor's principal value of largest size. A coupling is the size of eQVzz/h, for the isotope's tabulated quadrupole moment Q (Stone, IAEA, INDC(NDS)-0833, 2021). A site's number counts its element's sites in the structure's order.", "The gradients are those of the magnetic state, whose order, uneven filling of the orbitals or slight distortion can give a site a gradient or an asymmetry that the structure's symmetry forbids. Where it makes a site's atoms differ, the largest is given. An NQR line leaves out the hyperfine field of that order, which would split it.", "The remaining notes are on the crystal's structure and ground state.", "r²SCAN can give a metal moments that are too large, or that the real one lacks, and can choose the wrong order.", "r²SCAN's large moments on V made several metals' volumes over 5% too large in our tests."], "caution": "Some of these results are doubtful; see the notes after them.", "structure": {"cell": {"a": 6.978, "b": 4.491, "c": 7.824, "beta": 112.18}, "sites": [["Ti", "2e", -0.0003, 0.25, 0.2529], ["Ti", "2e", 0.1752, 0.25, 0.973], ["Ti", "2e", 0.2885, 0.25, 0.6713], ["Ti", "2e", 0.7259, 0.25, 0.8126], ["V", "2e", 0.427, 0.25, 0.3916], ["V", "2e", 0.5818, 0.25, 0.1089], ["V", "2e", 0.8567, 0.25, 0.5326]], "relaxed_in": "r²SCAN", "starting_structure": "a calculated one from the Open Quantum Materials Database"}, "values": {"sites": {"Ti1": {"Vzz_1e21_V_per_m2": -0.95, "asymmetry": 0.21, "isotope": "49Ti", "quadrupole_coupling_size_MHz": 5.66, "highest_NQR_line_MHz": 1.21}, "Ti2": {"Vzz_1e21_V_per_m2": -0.7, "asymmetry": 0.89, "isotope": "49Ti", "quadrupole_coupling_size_MHz": 4.19, "highest_NQR_line_MHz": 0.823}, "Ti3": {"Vzz_1e21_V_per_m2": -0.46, "asymmetry": 0.94, "isotope": "49Ti", "quadrupole_coupling_size_MHz": 2.77, "highest_NQR_line_MHz": 0.537}, "Ti4": {"Vzz_1e21_V_per_m2": -0.62, "asymmetry": 0.71, "isotope": "49Ti", "quadrupole_coupling_size_MHz": 3.71, "highest_NQR_line_MHz": 0.754}, "V1": {"Vzz_1e21_V_per_m2": 0.78, "asymmetry": 0.62, "Vzz_axis": "along a", "isotope": "51V", "quadrupole_coupling_size_MHz": 0.983, "highest_NQR_line_MHz": 0.202}, "V2": {"Vzz_1e21_V_per_m2": 2.09, "asymmetry": 0.09, "Vzz_axis": "towards a neighbouring Ti", "isotope": "51V", "quadrupole_coupling_size_MHz": 2.63, "highest_NQR_line_MHz": 0.563}, "V3": {"Vzz_1e21_V_per_m2": 0.52, "asymmetry": 0.42, "Vzz_axis": "at 26° to its shortest bond (to Ti)", "isotope": "51V", "quadrupole_coupling_size_MHz": 0.653, "highest_NQR_line_MHz": 0.137}}}, "ground_state": {"method": "r²SCAN", "program": "dft", "energy_above_hull_meV_per_atom": 8, "magnetic_order": "antiferromagnetic"}, "notes_on_the_results": {"notes": ["By Löwdin's projections, V1's d orbitals hold 3.93 electrons, and dxy + dx²−y² − (dxz + dyz)/2 − dz² is +0.07, with z along the axis of Vzz; V2's d orbitals hold 3.95 electrons, and dxy + dx²−y² − (dxz + dyz)/2 − dz² is +0.03, with z along the axis of Vzz; V3's d orbitals hold 3.91 electrons, and dxy + dx²−y² − (dxz + dyz)/2 − dz² is +0.02, with z along the axis of Vzz. These counts move charge from anions to cations, so they compare only between sites with like neighbours, and to about 0.03 electron. A positive imbalance makes Vzz more positive, but uneven p orbitals, which aren't counted, often outweigh it.", "At Ti1, Ti2, Ti3 and Ti4, a coarser mesh of k-points may change the gradient by up to a quarter, or by 0.04 × 10²¹ V/m² where it is small.", "Where the asymmetry is near 1, Vzz's sign and axis say little."]}, "run_times": {"this_property": ["r²SCAN single point with electric field gradients, 2 runs (14 atoms, spin-polarised): 2.0 min (384 k-points) and 3.4 min (864 k-points) on 16 vCPUs (AMD EPYC).", "r²SCAN single point (14 atoms, 384 k-points, spin-polarised): 2.3 min on 16 vCPUs (AMD EPYC).", "Together these used 2.1 vCPU-hours."]}}